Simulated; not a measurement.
{"formula": "Cu3NbTe3Se", "space_group": "R3m", "property": "Seebeck coefficient against doping and temperature", "of": {"carriers": "electrons"}, "method": {"name": "Boltzmann equation at a constant relaxation time, on r²SCAN's bands with spin–orbit coupling and without rVV10", "program": "The DFT code and BoltzTraP2 26.3.1", "known_error": "In our tests on 18 doped crystals with gaps under 1 eV in r²SCAN, it missed 76 measured coefficients by 24 μV/K in the median, and nine in ten by under 100."}, "notes": ["BoltzTraP2 interpolated the bands from 160 k-points that symmetry leaves distinct, and misses further points near the edges by about 2 meV.", "Each mass is that of one parabolic band with as many electrons and the same conductivity or Seebeck coefficient. Those are of the electrons alone, and count the undoped crystal's own among them.", "The values without an axis are for grains of all orientations side by side.", "While one sign of carrier conducts, the coefficient depends on how the relaxation time changes with energy, and not on its length. The second set of values has scattering in proportion to the density of states, which in doped crystals missed measurements by more, nearly always falling short, and sometimes had the wrong sign.", "The highest power factor is sought among the dopings of 10¹⁷ to 10²¹ per cm³ that give the coefficient the carriers' own sign, and leave the Fermi level within 0.5 eV of the gap.", "Doping only moves the Fermi level in the static crystal's bands, which is crude at 10²¹ per cm³. Phonon drag and polarons are left out, and whether the crystal can be so doped or so heated isn't calculated.", "The remaining notes are on the crystal's structure and ground state.", "r²SCAN+rVV10 puts Cu's and Ag's filled d levels too high, so such a compound's gap is typically 0.6 to 1.1 eV too narrow, and can close."], "caution": "Some of these results are doubtful; see the notes after them.", "structure": {"cell": {"a": 8.211, "c": 10.215}, "sites": [["Cu", "9b", 0.1641, 0.8359, 0], ["Nb", "3a", 0, 0, 0.1675], ["Te", "9b", 0.1757, 0.8243, 0.2538], ["Se", "3a", 0, 0, 0.9278]], "relaxed_in": "r²SCAN+rVV10", "starting_structure": "a calculated one from the Open Quantum Materials Database"}, "values": {"net_doping_per_cm3": [1e+18, 1e+19, 1e+20, 1e+21], "seebeck_coefficient_microvolt_per_K": {"300 K": [-602, -405, -214, -67], "600 K": [-689, -491, -295, -115], "900 K": [-492, -535, -341, -152]}, "seebeck_coefficient_with_scattering_by_density_of_states_microvolt_per_K": {"300 K": [-549, -352, -166, -31], "600 K": [-632, -436, -241, -63], "900 K": [182, -455, -285, -96]}, "seebeck_coefficient_by_axis_microvolt_per_K": {"a": {"300 K": [-602, -404, -213, -66], "600 K": [-688, -490, -294, -115], "900 K": [-481, -535, -342, -154]}, "c": {"300 K": [-604, -406, -216, -69], "600 K": [-690, -492, -296, -114], "900 K": [-516, -534, -339, -149]}}, "conductivity_over_relaxation_time_1e18_per_ohm_m_s": {"300 K": [0.026, 0.26, 2.6, 23], "600 K": [0.023, 0.23, 2.3, 19], "900 K": [0.024, 0.19, 1.8, 16]}, "conductivity_over_relaxation_time_by_axis_1e18_per_ohm_m_s": {"a": {"300 K": [0.027, 0.27, 2.6, 23], "600 K": [0.023, 0.23, 2.3, 20], "900 K": [0.025, 0.19, 1.9, 16]}, "c": {"300 K": [0.025, 0.25, 2.5, 23], "600 K": [0.022, 0.22, 2.2, 19], "900 K": [0.023, 0.18, 1.8, 15]}}, "undoped_seebeck_coefficient_microvolt_per_K": {"600 K": 288, "900 K": 200}, "undoped_seebeck_coefficient_with_scattering_by_density_of_states_microvolt_per_K": {"600 K": 785, "900 K": 516}, "undoped_seebeck_coefficient_by_axis_microvolt_per_K": {"a": {"600 K": 330, "900 K": 214}, "c": {"600 K": 175, "900 K": 168}}, "undoped_conductivity_over_relaxation_time_1e18_per_ohm_m_s": {"600 K": 0.00043, "900 K": 0.019}, "undoped_conductivity_over_relaxation_time_by_axis_1e18_per_ohm_m_s": {"a": {"600 K": 0.00047, "900 K": 0.02}, "c": {"600 K": 0.00035, "900 K": 0.017}}, "undoped_carriers_of_each_sign_per_cm3": {"600 K": 5800000000000000.0, "900 K": 3.2e+17}, "fermi_level_above_the_conduction_band_bottom_eV": {"300 K": [-0.12, -0.06, 0.01, 0.14], "600 K": [-0.29, -0.17, -0.05, 0.12], "900 K": [-0.49, -0.32, -0.13, 0.08]}, "conductivity_mass_in_electron_masses": {"300 K": [1.1, 1.1, 1.1, 1.2], "600 K": [1.2, 1.2, 1.2, 1.4], "900 K": [1.5, 1.5, 1.5, 1.8]}, "seebeck_mass_in_electron_masses": {"300 K": [2.3, 2.3, 2.3, 2.3], "600 K": [2.3, 2.3, 2.3, 2.1], "900 K": [2.2, 2.2, 2.2, 2.1]}, "highest_power_factor_over_relaxation_time_1e10_W_per_m_K2_s": {"300 K": 14, "600 K": 29, "900 K": 38}, "doping_at_that_power_factor_per_cm3": {"300 K": 3e+20, "600 K": 5e+20, "900 K": 7e+20}, "seebeck_coefficient_at_that_power_factor_microvolt_per_K": {"300 K": -139, "600 K": -165, "900 K": -179}, "gap_of_these_bands_eV": 0.99}, "ground_state": {"method": "r²SCAN+rVV10", "program": "dft", "energy_above_hull_meV_per_atom": 2, "magnetic_order": "none"}, "notes_on_the_results": {"notes": ["The undoped crystal's own electrons and holes change the coefficient by 10 μV/K or more up to 10¹⁸ per cm³ at 900 K, and the second set's often at heavier doping and lower temperature too. Those values hang on the gap, and on giving electrons and holes the same relaxation time. r²SCAN usually makes a gap too narrow. HSE06 gives these bands a gap of 1.40 eV.", "The bands have a gap of 0.99 eV, against a gap of 1.04 eV without spin–orbit coupling.", "Within 0.3 eV of their bottom, the conduction bands have minima at the zone-boundary point k = (0.5, 0, 0.5) (3 valleys), at a point near k = (0, 0.35, 1.1) (6 valleys, in one spin–orbit branch, 0.28 eV higher) and at a point near k = (0, 0.62, 0.78) (6 valleys, in one spin–orbit branch, 0.29 eV higher). Here k is in the reciprocal axes of the conventional cell. Valleys with a barrier of under 15 meV between them count as one. Where the coupling parts the spins, a valley that is named for a point may lie beside it.", "The undoped values hang on the gap, and the coefficient above all on the assumption that electrons and holes have the same relaxation time. At 600 K they hold only for a perfect crystal, since a real one's defects can outnumber so few carriers. At 600 K the coefficient can be tens of μV/K off, since the sums count no state over 18 kT from the Fermi level. At 300 K the gap is too wide for the sums to give them."]}, "run_times": {"this_property": ["r²SCAN single point, 2 runs (8 atoms): 9 s (54 k-points) and 14 s (200 k-points) on 4 vCPUs (AMD EPYC).", "r²SCAN single point with band energies, 2 runs (8 atoms, 54 k-points): 10 s (bands at 21 k-points) and 15 s (bands at 36 k-points) on 4 vCPUs (AMD EPYC).", "r²SCAN+SOC single point with band energies, 3 runs (8 atoms, 54 k-points): from 18 s (bands at 27 k-points) to 86 s (bands at 142 k-points) on 16 vCPUs (Intel Xeon), summing to 2.5 min.", "BoltzTraP2, band interpolation and Boltzmann transport (8 atoms, 16 bands, 160 irreducible k-points): 8 s on 4 vCPUs (AMD EPYC).", "BoltzTraP2, band interpolation and search for valleys (8 atoms, 16 bands, 160 irreducible k-points): 3 s on 4 vCPUs (AMD EPYC).", "Together these used 43 vCPU-minutes."]}}